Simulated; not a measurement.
{"formula": "V8Zn2C3N3", "space_group": "P-3m1", "property": "Bader charges", "method": {"name": "r²SCAN, with Bader's analysis of the density", "program": "our DFT code", "known_error": "In our tests on over 100 crystals, our DFT code's and VASP's mean charges of an element differed by 0.01 e in the median, and by about 0.3 e at most, in perchlorates, where our DFT code's match a calculation with all the electrons."}, "notes": ["Sites are numbered by element in the order of the structure's list, and are given only where an element's atoms differ by 0.05 e or more.", "A Bader charge is not an oxidation state: in a salt it's usually smaller, and in an alloy it also counts how the atoms share the space.", "Our own script averages the atoms' charges, and gives any maximum of the density on a bond between two like atoms of a non-metal or metalloid to those atoms.", "Electrons between the atoms, as in an electride, count as an atom's unless the density has a maximum there.", "The remaining notes are on the crystal's structure and ground state.", "r²SCAN can give a metal moments that are too large, or that the real one lacks, and can choose the wrong order."], "caution": "The crystal's structure or ground state is in some doubt; see the notes after the results.", "structure": {"cell": {"a": 2.918, "c": 22.502}, "sites": [["V", "2c", 0, 0, 0.1552], ["V", "2c", 0, 0, 0.3469], ["V", "2d", "1/3", "2/3", 0.0546], ["V", "2d", "1/3", "2/3", 0.4454], ["Zn", "2d", "1/3", "2/3", 0.251], ["C", "1a", 0, 0, 0], ["C", "2d", "1/3", "2/3", 0.8911], ["N", "1b", 0, 0, 0.5], ["N", "2d", "1/3", "2/3", 0.608]], "relaxed_in": "r²SCAN", "starting_structure": "a calculated one from the Open Quantum Materials Database"}, "values": {"mean_charges_e": {"V": 1.41, "Zn": -0.53, "C": -1.69, "N": -1.71}, "charges_of_unlike_sites_e": {"V1": 1.19, "V2": 1.21, "V3": 1.6, "V4": 1.64, "C1": -1.6, "C2": -1.73, "N1": -1.68, "N2": -1.73}, "mean_basin_volumes_Å3": {"V": 8.7, "Zn": 17.3, "C": 10.5, "N": 10.0}}, "ground_state": {"method": "r²SCAN", "program": "our DFT code", "energy_above_hull_meV_per_atom": 75, "magnetic_order": "antiferromagnetic"}, "notes_on_the_results": {"notes": ["The remaining notes are on the crystal's structure and ground state.", "In its magnetic order, a distortion strains the crystal by up to 0.6% and shifts atoms by up to 0.04 Å, which is averaged out in the structure that is given."]}, "run_times": {"this_property": ["Our DFT code, r²SCAN single point with Bader charges (32 atoms, 576 k-points, spin-polarised): 13 min on 16 vCPUs (Intel Xeon)."]}}